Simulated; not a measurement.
{"formula": "Ba2InPuO6", "space_group": "I4/m", "property": "orbital make-up of the electronic states", "method": {"name": "r²SCAN+U (U = 1 eV on Pu), with Löwdin's projections of the states", "program": "dft", "known_error": "We haven't tested it with a U on an f shell, and without a U another choice of orbitals often changes a share by 10 to 60% of itself, and typically moves a centre by 0.1 eV, or by 0.3 for an early metal's d and 0.7 for a metal's p."}, "notes": ["The DFT code projects the states on free atoms' orbitals, made orthogonal by Löwdin's method, and our own script averages over energy, so counts and shares are approximate.", "A shell's centre is the mean energy of the middle 80% of its filled states, over all its element's atoms, and its marks are the means around their 10% and 90% points. Its count includes its share of the bonds, so a formally empty shell has one too.", "What a shell has below the lowest energy that is counted, as in the 2s bands of N, O and F, is left out, so its count can be short.", "Energies are from the valence-band top, and states are counted down to −12 eV, or −17 for Ba 5p and In 5s. A shell may have gaps between its marks, so its centre is a mean and needn't be a level. Weight in a distant band can pull a mark far out, and the centre too.", "The U lowers the filled states of the shell that it acts on and raises the empty ones, so these figures depend on its size.", "In reality the 5f states of Pu are much changed by spin–orbit coupling and by correlation, which are left out, so their figures are only a rough guide.", "The shares of the highest filled and the lowest empty state are means over any states that are degenerate with them. Those within 0.3 eV can differ, since a flatter band nearby can outweigh that state.", "The rest of the states lies in shells that aren't named, such as most elements' outer s, or in no orbital, as between the atoms. Most metals' empty p shells aren't projected on, so their neighbours' counts and shares take in part of that weight.", "The empty d shell of Ba is projected on for the shares, and not for the counts.", "The d shells of Ba and Pu are wide enough to take in part of the neighbours' states, so their weight in the filled states can be too high.", "These states are calculated without spin–orbit coupling, which would split Ba 5p and In 5p.", "The remaining notes are on the crystal's structure and ground state.", "r²SCAN+U can choose the wrong magnetic order, or give one to a crystal that really has none."], "caution": "The crystal's structure or ground state is in some doubt; see the notes after the results.", "values": {"filled_shells": {"Ba 5p": {"electrons_per_atom": 5.9, "centre_eV": -11.01, "lower_mark_eV": -11.2, "upper_mark_eV": -10.3}, "In 5s": {"electrons_per_atom": 0.6, "centre_eV": -5.22, "lower_mark_eV": -11.1, "upper_mark_eV": -3.8}, "In 5p": {"electrons_per_atom": 0.8, "centre_eV": -3.25, "lower_mark_eV": -5.5, "upper_mark_eV": -1.8}, "Pu 6d": {"electrons_per_atom": 1.7, "centre_eV": -2.94, "lower_mark_eV": -6.9, "upper_mark_eV": -2.2}, "Pu 5f": {"electrons_per_atom": 4.6, "centre_eV": -1.55, "lower_mark_eV": -2.9, "upper_mark_eV": -0.1}, "O 2p": {"electrons_per_atom": 4.9, "centre_eV": -1.96, "lower_mark_eV": -3.8, "upper_mark_eV": -0.6}}, "shares_within_0.3_eV_of_the_valence_band_top_percent": {"Pu 5f": 47, "O 2p": 47, "Ba 5d": 3, "the rest": 3}, "shares_within_0.3_eV_of_the_conduction_band_bottom_percent": {"Pu 5f": 90, "O 2p": 5, "In 5s": 1, "Ba 5d": 1, "the rest": 3}, "shares_of_the_highest_filled_state_percent": {"O 2p": 54, "Pu 5f": 41, "Ba 5d": 2, "the rest": 3}, "shares_of_the_lowest_empty_state_percent": {"Pu 5f": 98, "Ba 5d": 1, "O 2p": 1, "the rest": 1}}, "structure": {"cell": {"a": 6.014, "c": 8.611}, "sites": [["Ba", "4d", 0, 0.5, 0.25], ["In", "2a", 0, 0, 0], ["Pu", "2b", 0, 0, 0.5], ["O", "4e", 0, 0, 0.2521], ["O", "8h", 0.2154, 0.2887, 0]], "relaxed_in": "r²SCAN+U (U = 1 eV on Pu)", "starting_structure": "a calculated one from the Alexandria database"}, "ground_state": {"method": "r²SCAN+U", "program": "dft", "energy_above_hull_meV_per_atom": 0, "magnetic_order": "antiferromagnetic"}, "notes_on_the_results": {"notes": ["The highest energy at which Ba 5p holds most of the states is −10.75 eV, and the next band begins 5.05 eV above that.", "The remaining notes are on the crystal's structure and ground state.", "The ground state's moments on plutonium are the spins alone, without the orbital moments that spin–orbit coupling brings. The real moments on plutonium, and their order, may be quite different, or they may vanish.", "The electrons with a U may settle in several states, and this is the lowest that a search found in this cell."]}, "run_times": {"this_property": ["r²SCAN+U single point with density of states, 2 runs (20 atoms, 48 k-points, 567-point k-mesh for the density of states, spin-polarised): 60 to 71 s each on 16 vCPUs (Intel Xeon).", "Of these, the runs added for the analysis of the shells (methods run: r²SCAN+U) used 16 vCPU-minutes.", "Of these, the runs added for the analysis of the band edges (methods run: r²SCAN+U) used 19 vCPU-minutes.", "A calculation may also rest on runs that weren't added for it."]}}